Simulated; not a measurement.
{"formula": "AlPO4", "space_group": "P-1", "property": "band gap under pressure", "method": {"name": "r²SCAN, from cells of slightly less and more volume with the shape and atoms relaxed, at 0 K", "program": "dft", "known_error": "In our tests of r²SCAN on nine mostly stiff crystals without moments, the gap's dE/d ln V was on average 1.0 eV from the measured one and its dE/dP 7 meV per GPa, though a soft crystal's error per GPa can be many times that."}, "notes": ["The remaining notes are on the crystal's structure and ground state.", "The gap in r²SCAN is typically 20 to 30% too narrow, by our tests."], "caution": "Some of these results are doubtful; see the notes after them.", "values": {"gap_slope_with_pressure_meV_per_GPa": null, "gap_slope_with_log_volume_eV": null, "least_direct_gap_slope_with_log_volume_eV": null, "hydrostatic_bulk_modulus_GPa": null}, "structure": {"cell": {"a": 5.17, "b": 12.662, "c": 12.691, "alpha": 117.52, "beta": 91.52, "gamma": 92.26}, "sites": [["Al", "2i", 0.2061, 0.378, 0.3579], ["Al", "2i", 0.2078, 0.4206, 0.8426], ["Al", "2i", 0.2171, 0.8674, 0.0143], ["P", "2i", 0.2692, 0.478, 0.6324], ["P", "2i", 0.296, 0.662, 0.0778], ["P", "2i", 0.2958, 0.1447, 0.1295], ["O", "2i", 0.0886, 0.5814, 0.6782], ["O", "2i", 0.1028, 0.6324, 0.1506], ["O", "2i", 0.0983, 0.1611, 0.0469], ["O", "2i", 0.2012, 0.3933, 0.5013], ["O", "2i", 0.2395, 0.4074, 0.7016], ["O", "2i", 0.2527, 0.2309, 0.2588], ["O", "2i", 0.2574, 0.5711, 0.9459], ["O", "2i", 0.2573, 0.7862, 0.0916], ["O", "2i", 0.2675, 0.018, 0.1146], ["O", "2i", 0.4325, 0.83, 0.9009], ["O", "2i", 0.43, 0.3397, 0.8758], ["O", "2i", 0.4507, 0.4724, 0.3512]], "relaxed_in": "r²SCAN", "starting_structure": "a calculated one from the Materials Project"}, "ground_state": {"method": "r²SCAN", "program": "dft", "energy_above_hull_meV_per_atom": 18, "band_gap_eV": 6.49, "magnetic_order": "none"}, "notes_on_the_results": {"notes": ["Under pressure the cell has a strain that costs next to nothing, so no slope is given.", "Its elastic constants didn't settle whether the structure is mechanically stable, and these results are for it with its symmetry kept.", "The remaining notes are on the crystal's structure and ground state.", "The crystal lies 18 meV per atom above another structure of this formula, a measured one (COD 9010367) in space group P3_121."]}, "run_times": {"this_property": ["r²SCAN relaxation in a fixed cell, 7 runs (36 atoms, 63 k-points): from 64 s (6 steps) to 3.3 min (9 steps) on 16 vCPUs, summing to 13 min."]}}